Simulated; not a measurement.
{"material": "amorphous Be₁O₀.₆₁N₀.₂₆ on monolayer WSe₂", "family": "amorphous insulators on monolayer channels", "design": {"channel": "WSe2", "host": "Be", "guest": null, "share": 0.1, "nitrogen": 0.3}, "what": "one periodic stack of amorphous Be₁O₀.₆₁N₀.₂₆ and monolayer WSe₂, with two interfaces", "formula": "Be103W12H8N28O65Se24", "method": "A stack is periodic, with one perfect trigonal prismatic sheet of 12 formula units between the two faces of a film of the insulator. The film was melted and quenched alone by the learned potential PET-MAD, with every mass set to 25 u, and four hydrogens on each face, which extra anions balance (two H₂O in an oxide). Restraints kept it within 21 Å, the anions apart, and each hydrogen on an anion near its face. That potential, with D3's dispersion, laid the sheet on the film and set the stack's height. Then r²SCAN+rVV10 relaxed its atoms for up to about eight steps at Γ, and r²SCAN at one other k-point lined up the sheet and the film's middle by the potentials at their atoms. The insulator's edges are medians over 6 cells of the glass alone, which PET-MAD quenched and r²SCAN relaxed. They are from PBE0 with 1/ε∞ of exact exchange, in one snapshot of PET-MAD's zero-point and 300 K vibrations. The sheet is cut from the 2H crystal, as r²SCAN+rVV10 relaxes that. Its edges are the free sheet's in HSE06, each moved as spin–orbit coupling moves r²SCAN's. The code is our DFT code, but for the crystal, the spin–orbit shifts and the glass's ε∞, which are VASP's.", "check_against_measurements": {"summary": "This method failed its check, against 20 barriers for holes by photoemission on MoS₂ and WS₂ of one or more layers. A change of insulator was 1.31 eV off (root mean square), where 0.5 was allowed and predicting no change gives 1.28. The values were 1.0 eV off, and the worst, one each of TiO₂ and ZnO, 2.5 eV. Three changes of channel on silica were 0.95 eV off, against 0.57. Six conduction edges by internal photoemission were from 0.4 eV too low to 1.4 eV too high. These figures are from before hydrogen was tethered to the anions in the melt. The channel's gap, which the barrier for electrons subtracts, is unchecked, as are the density, the permittivity and the bonds.", "properties": {}}, "caveats": ["The barriers rest on the dipoles of the film's faces, which the potential and the assumed amount of hydrogen set, and the standard errors leave that out. The potential feels no long-range field, and nothing keeps a film unpolarised. So a stack's barriers are for the film's middle, between faces whose own can differ by 2 eV. An insulator that is grown on a sheet may meet it quite differently, and its screening of the sheet's gap isn't included.", "A stack has a gap if r²SCAN gives it over 0.3 eV at its one k-point. The others are averaged in, and the mean is unsound if they are the majority.", "By our own rule, a cell is partly crystallised if its cations' strongest Bragg peak is over half a perfect crystal's. Glassy ones have 0.15 to 0.4 of it, and some lie between.", "The hybrid's gaps of these glasses can miss those of real films by about 2 eV either way. Silica's is 9.9 eV against a measured 8.9 (Afanas'ev and Stesmans, 2000).", "The quick quench leaves defects in some films, such as molecules of water, or silicon with under four anions."], "this_stack": {"electron_barrier_ev": 3.286, "hole_barrier_ev": 1.536, "r2scan_gap_at_one_k_point_ev": 1.068}, "mean_of_all_stacks": {"electron_barrier_ev": 3.007, "hole_barrier_ev": 1.815, "percent_with_a_gap": 100.0}, "partly_crystallised": false, "strongest_bragg_peak_of_the_cations": 0.144, "closest_pair_across_without_hydrogen": {"atoms": "Se–Be", "angstrom": 2.48}, "hydrogens_on_no_anion": 0, "oxygens_with_two_or_more_hydrogens": 0, "quench_ps": 15.6, "structure_from_learned_potential": {"lattice_angstrom": [[11.424, 0.0, 0.0], [-5.712, 9.894, 0.0], [0.0, 0.0, 24.624]], "sites_fractional": [["W", 0.1675, 0.7267, 0.0644], ["Se", 0.8341, 0.3923, 0.9955], ["Se", 0.8332, 0.394, 0.1296], ["W", 0.3328, 0.0557, 0.0634], ["Se", 0.0008, 0.7259, 0.9963], ["Se", 0.9988, 0.7241, 0.1317], ["W", 0.1657, 0.2245, 0.0639], ["Se", 0.833, 0.8916, 0.9973], ["Se", 0.8333, 0.892, 0.1318], ["W", 0.3335, 0.559, 0.0642], ["Se", 0.9993, 0.2244, 0.9962], ["Se", 0.9998, 0.2257, 0.1315], ["W", 0.5, 0.8924, 0.0643], ["Se", 0.1672, 0.5606, 0.9976], ["Se", 0.1665, 0.5585, 0.1316], ["W", 0.5001, 0.3927, 0.0628], ["Se", 0.1655, 0.0564, 0.9966], ["Se", 0.1677, 0.058, 0.1307], ["W", 0.6664, 0.7244, 0.0643], ["Se", 0.3301, 0.3914, 0.9962], ["Se", 0.3337, 0.3914, 0.1313], ["W", 0.8329, 0.0586, 0.0642], ["Se", 0.501, 0.7265, 0.9974], ["Se", 0.5, 0.7252, 0.132], ["W", 0.6675, 0.2243, 0.0633], ["Se", 0.3338, 0.8906, 0.9958], ["Se", 0.3339, 0.8923, 0.1323], ["W", 0.8328, 0.5598, 0.0629], ["Se", 0.4998, 0.2238, 0.9963], ["Se", 0.4993, 0.2242, 0.1294], ["W", 0.9996, 0.8908, 0.0643], ["Se", 0.6666, 0.5599, 0.9952], ["Se", 0.6657, 0.5569, 0.1311], ["W", 0.0003, 0.3922, 0.0637], ["Se", 0.6667, 0.0573, 0.9958], ["Se", 0.6667, 0.0591, 0.1316], ["Be", 0.6043, 0.367, 0.4951], ["Be", 0.4559, 0.077, 0.822], ["O", 0.0405, 0.8577, 0.5317], ["O", 0.8676, 0.5441, 0.6435], ["O", 0.456, 0.5846, 0.8807], ["Be", 0.825, 0.9211, 0.8687], ["N", 0.494, 0.2183, 0.8559], ["Be", 0.6041, 0.1824, 0.6636], ["O", 0.5715, 0.5844, 0.5395], ["N", 0.0257, 0.3669, 0.2711], ["Be", 0.4509, 0.0073, 0.4645], ["Be", 0.4694, 0.7842, 0.5883], ["Be", 0.4546, 0.2238, 0.2443], ["Be", 0.725, 0.3772, 0.2486], ["O", 0.1466, 0.8438, 0.8722], ["Be", 0.0827, 0.0957, 0.8612], ["Be", 0.0334, 0.6497, 0.6602], ["N", 0.0574, 0.2803, 0.5378], ["Be", 0.6873, 0.6557, 0.3408], ["Be", 0.0225, 0.5524, 0.3918], ["Be", 0.8914, 0.6089, 0.321], ["O", 0.3747, 0.0483, 0.3625], ["Be", 0.9146, 0.5674, 0.8411], ["O", 0.1931, 0.4449, 0.8851], ["Be", 0.7459, 0.4611, 0.6823], ["Be", 0.4848, 0.3369, 0.4], ["Be", 0.8126, 0.3049, 0.5389], ["O", 0.5255, 0.7808, 0.8118], ["Be", 0.9334, 0.2021, 0.4977], ["O", 0.9339, 0.3111, 0.8458], ["O", 0.3244, 0.7259, 0.881], ["N", 0.3627, 0.806, 0.549], ["N", 0.3161, 0.2327, 0.4083], ["Be", 0.6658, 0.0449, 0.8258], ["Be", 0.3457, 0.9716, 0.2947], ["Be", 0.7424, 0.6637, 0.8542], ["O", 0.5336, 0.3089, 0.3449], ["O", 0.656, 0.7097, 0.3967], ["O", 0.5834, 0.3602, 0.2407], ["Be", 0.207, 0.8156, 0.4404], ["O", 0.8884, 0.6901, 0.847], ["O", 0.3081, 0.2063, 0.2493], ["Be", 0.8714, 0.8133, 0.3935], ["Be", 0.136, 0.9768, 0.4902], ["N", 0.3615, 0.861, 0.4383], ["N", 0.1259, 0.4021, 0.6328], ["Be", 0.9623, 0.1088, 0.393], ["N", 0.8872, 0.8842, 0.7409], ["O", 0.569, 0.5418, 0.3117], ["O", 0.9147, 0.1431, 0.7221], ["O", 0.3392, 0.2058, 0.6437], ["Be", 0.7138, 0.8748, 0.3846], ["Be", 0.4548, 0.4384, 0.5163], ["O", 0.4293, 0.0669, 0.5179], ["Be", 0.7254, 0.8295, 0.6084], ["Be", 0.0279, 0.9124, 0.7073], ["Be", 0.4128, 0.9225, 0.6651], ["Be", 0.8327, 0.66, 0.6576], ["Be", 0.9202, 0.5559, 0.5798], ["Be", 0.0859, 0.2612, 0.6008], ["O", 0.8666, 0.9489, 0.3919], ["O", 0.2524, 0.9549, 0.5947], ["Be", 0.2139, 0.6781, 0.5604], ["Be", 0.9236, 0.0767, 0.666], ["Be", 0.8713, 0.7321, 0.7361], ["O", 0.2302, 0.1275, 0.5084], ["Be", 0.5747, 0.7239, 0.5174], ["Be", 0.0519, 0.4098, 0.5722], ["Be", 0.5137, 0.1674, 0.3422], ["O", 0.2006, 0.9533, 0.2716], ["Be", 0.479, 0.3226, 0.6642], ["Be", 0.7154, 0.6116, 0.4341], ["Be", 0.0593, 0.4416, 0.8667], ["Be", 0.4893, 0.689, 0.7619], ["O", 0.3432, 0.0344, 0.7794], ["N", 0.6187, 0.9224, 0.3573], ["Be", 0.1172, 0.8349, 0.5772], ["N", 0.6637, 0.1671, 0.3345], ["Be", 0.2846, 0.1137, 0.7508], ["Be", 0.3431, 0.0753, 0.63], ["Be", 0.6831, 0.1745, 0.4835], ["O", 0.5126, 0.869, 0.6538], ["Be", 0.7553, 0.4133, 0.4396], ["O", 0.4669, 0.0692, 0.6479], ["O", 0.7338, 0.1757, 0.7842], ["Be", 0.7152, 0.0496, 0.3184], ["Be", 0.1082, 0.3354, 0.3243], ["N", 0.0479, 0.577, 0.8668], ["O", 0.9837, 0.7678, 0.6855], ["Be", 0.1102, 0.4638, 0.6872], ["Be", 0.046, 0.2563, 0.7555], ["Be", 0.9742, 0.1047, 0.294], ["Be", 0.2291, 0.2585, 0.3623], ["Be", 0.1867, 0.139, 0.6605], ["Be", 0.3753, 0.1669, 0.5241], ["O", 0.0815, 0.6729, 0.4349], ["Be", 0.9122, 0.7339, 0.5078], ["N", 0.0402, 0.6245, 0.3225], ["O", 0.2857, 0.4004, 0.3288], ["Be", 0.4606, 0.7099, 0.674], ["O", 0.6285, 0.5326, 0.8267], ["Be", 0.9168, 0.1701, 0.8382], ["Be", 0.2706, 0.2502, 0.4688], ["Be", 0.6211, 0.596, 0.6935], ["Be", 0.3223, 0.5921, 0.8853], ["O", 0.5909, 0.0935, 0.4389], ["Be", 0.3603, 0.906, 0.3768], ["O", 0.1628, 0.0422, 0.71], ["O", 0.6195, 0.323, 0.6698], ["N", 0.1012, 0.4505, 0.3726], ["O", 0.9387, 0.2036, 0.433], ["O", 0.837, 0.1, 0.2808], ["N", 0.776, 0.1486, 0.5254], ["Be", 0.5668, 0.731, 0.8623], ["O", 0.8016, 0.4423, 0.8086], ["Be", 0.1741, 0.0682, 0.2561], ["Be", 0.6589, 0.986, 0.6553], ["Be", 0.6027, 0.425, 0.3013], ["O", 0.7886, 0.0318, 0.8506], ["O", 0.1407, 0.4037, 0.744], ["O", 0.0871, 0.6857, 0.5927], ["Be", 0.2861, 0.5141, 0.7511], ["N", 0.4198, 0.6296, 0.6169], ["Be", 0.1961, 0.4064, 0.517], ["O", 0.749, 0.2572, 0.237], ["Be", 0.193, 0.7234, 0.8529], ["O", 0.7721, 0.4592, 0.3033], ["O", 0.5134, 0.9861, 0.8361], ["Be", 0.9409, 0.0345, 0.7631], ["Be", 0.7146, 0.6159, 0.5677], ["Be", 0.004, 0.8301, 0.8676], ["Be", 0.4326, 0.5313, 0.3276], ["N", 0.3412, 0.8334, 0.3184], ["Be", 0.0452, 0.4852, 0.3147], ["Be", 0.1919, 0.7239, 0.3187], ["O", 0.4678, 0.0999, 0.2622], ["N", 0.6246, 0.448, 0.4389], ["O", 0.9236, 0.4255, 0.5653], ["O", 0.262, 0.7687, 0.7929], ["O", 0.2913, 0.849, 0.7004], ["N", 0.4085, 0.6413, 0.3599], ["Be", 0.4569, 0.7958, 0.3404], ["Be", 0.4897, 0.5233, 0.832], ["O", 0.8413, 0.7118, 0.3381], ["N", 0.2351, 0.2191, 0.8744], ["O", 0.0292, 0.0458, 0.2487], ["Be", 0.4162, 0.8208, 0.8318], ["N", 0.8617, 0.4056, 0.4001], ["N", 0.0701, 0.1798, 0.3439], ["O", 0.1017, 0.5938, 0.6991], ["O", 0.2009, 0.5382, 0.5467], ["Be", 0.3572, 0.9425, 0.5555], ["Be", 0.7182, 0.5081, 0.7839], ["Be", 0.8197, 0.3172, 0.8134], ["O", 0.4115, 0.5182, 0.779], ["N", 0.868, 0.7262, 0.4461], ["N", 0.1516, 0.9254, 0.4298], ["O", 0.4814, 0.321, 0.5316], ["Be", 0.5054, 0.6837, 0.411], ["Be", 0.0202, 0.7677, 0.4299], ["Be", 0.2673, 0.0679, 0.4006], ["O", 0.0569, 0.1301, 0.6367], ["N", 0.0392, 0.1558, 0.8055], ["Be", 0.2397, 0.7041, 0.7266], ["Be", 0.6224, 0.158, 0.2704], ["Be", 0.2358, 0.3433, 0.9009], ["Be", 0.2632, 0.5213, 0.6058], ["Be", 0.7615, 0.3411, 0.3486], ["N", 0.7475, 0.5799, 0.7241], ["Be", 0.9625, 0.3393, 0.4055], ["O", 0.4873, 0.7168, 0.4701], ["Be", 0.2947, 0.8932, 0.7586], ["Be", 0.2608, 0.5156, 0.3661], ["Be", 0.4145, 0.4008, 0.7444], ["Be", 0.3967, 0.782, 0.4841], ["O", 0.7144, 0.7742, 0.874], ["Be", 0.7483, 0.8406, 0.7068], ["N", 0.6485, 0.8516, 0.5588], ["Be", 0.872, 0.244, 0.2594], ["N", 0.3342, 0.2617, 0.7755], ["Be", 0.7812, 0.1559, 0.7287], ["O", 0.4865, 0.4496, 0.6897], ["O", 0.7043, 0.1303, 0.6758], ["O", 0.7139, 0.3235, 0.4973], ["N", 0.7065, 0.6786, 0.6272], ["Be", 0.2062, 0.2421, 0.8099], ["Be", 0.6202, 0.0545, 0.3844], ["O", 0.8326, 0.6085, 0.5462], ["O", 0.5983, 0.7232, 0.7143], ["Be", 0.5422, 0.6124, 0.6018], ["O", 0.3536, 0.656, 0.7246], ["Be", 0.7116, 0.9996, 0.5385], ["Be", 0.3649, 0.2358, 0.8396], ["O", 0.7755, 0.9455, 0.656], ["O", 0.3161, 0.3984, 0.4932], ["O", 0.976, 0.9501, 0.8752], ["H", 0.1207, 0.8697, 0.2813], ["H", 0.072, 0.4104, 0.2354], ["H", 0.969, 0.9922, 0.22], ["H", 0.3052, 0.2874, 0.258], ["H", 0.2156, 0.9265, 0.888], ["H", 0.5064, 0.2099, 0.8964], ["H", 0.5814, 0.2999, 0.8432], ["H", 0.0472, 0.6016, 0.9068]]}, "structure_after_r2scan": {"lattice_angstrom": [[11.424, 0.0, 0.0], [-5.712, 9.894, 0.0], [0.0, 0.0, 24.624]], "sites_fractional": [["W", 0.1422, 0.7339, 0.0651], ["Se", 0.8091, 0.4003, 0.9966], ["Se", 0.809, 0.4028, 0.1316], ["W", 0.3078, 0.0645, 0.0643], ["Se", 0.9756, 0.7343, 0.9969], ["Se", 0.9747, 0.7328, 0.1329], ["W", 0.1408, 0.2314, 0.0649], ["Se", 0.8085, 0.9006, 0.9979], ["Se", 0.8079, 0.8996, 0.1331], ["W", 0.3089, 0.5676, 0.065], ["Se", 0.9745, 0.2325, 0.9969], ["Se", 0.9749, 0.2328, 0.1329], ["W", 0.4755, 0.9001, 0.0648], ["Se", 0.1421, 0.5676, 0.998], ["Se", 0.1424, 0.5672, 0.1331], ["W", 0.4767, 0.4003, 0.0645], ["Se", 0.1409, 0.0647, 0.9971], ["Se", 0.1432, 0.066, 0.1322], ["W", 0.6416, 0.7322, 0.065], ["Se", 0.3079, 0.3988, 0.9979], ["Se", 0.309, 0.3996, 0.1324], ["W", 0.8079, 0.0668, 0.0653], ["Se", 0.4768, 0.7347, 0.9974], ["Se", 0.4754, 0.7335, 0.1331], ["W", 0.6428, 0.2328, 0.0648], ["Se", 0.309, 0.8989, 0.9965], ["Se", 0.3089, 0.8997, 0.1331], ["W", 0.808, 0.5677, 0.0641], ["Se", 0.4756, 0.2324, 0.9973], ["Se", 0.474, 0.2313, 0.1312], ["W", 0.9753, 0.8999, 0.0651], ["Se", 0.6419, 0.5672, 0.9961], ["Se", 0.6417, 0.5659, 0.1329], ["W", 0.9758, 0.4003, 0.065], ["Se", 0.6421, 0.0664, 0.9966], ["Se", 0.641, 0.066, 0.1329], ["Be", 0.6092, 0.3631, 0.4953], ["Be", 0.4665, 0.0831, 0.82], ["O", 0.0465, 0.8556, 0.5306], ["O", 0.8726, 0.5426, 0.6442], ["O", 0.4565, 0.5869, 0.8815], ["Be", 0.8271, 0.922, 0.8699], ["N", 0.4975, 0.2189, 0.8567], ["Be", 0.6112, 0.181, 0.6621], ["O", 0.5776, 0.5833, 0.539], ["N", 0.0279, 0.3616, 0.2701], ["Be", 0.4567, 0.0057, 0.4625], ["Be", 0.4753, 0.7815, 0.587], ["Be", 0.4522, 0.2171, 0.2465], ["Be", 0.7254, 0.3708, 0.2468], ["O", 0.1496, 0.8476, 0.8708], ["Be", 0.0847, 0.0986, 0.8629], ["Be", 0.0381, 0.6495, 0.6597], ["N", 0.0633, 0.2798, 0.538], ["Be", 0.6915, 0.6516, 0.3398], ["Be", 0.0272, 0.5498, 0.3909], ["Be", 0.8956, 0.6048, 0.3185], ["O", 0.3807, 0.0455, 0.3617], ["Be", 0.916, 0.5693, 0.8408], ["O", 0.194, 0.4501, 0.8866], ["Be", 0.752, 0.4595, 0.6836], ["Be", 0.4909, 0.3356, 0.3997], ["Be", 0.8182, 0.3031, 0.5389], ["O", 0.5289, 0.7821, 0.8117], ["Be", 0.9402, 0.1997, 0.4971], ["O", 0.9351, 0.3126, 0.8474], ["O", 0.3272, 0.7305, 0.8802], ["N", 0.3691, 0.8061, 0.5489], ["N", 0.3223, 0.2315, 0.4074], ["Be", 0.6716, 0.0468, 0.8261], ["Be", 0.3497, 0.9672, 0.2931], ["Be", 0.744, 0.665, 0.8549], ["O", 0.544, 0.3066, 0.3458], ["O", 0.6615, 0.7056, 0.3957], ["O", 0.5824, 0.3528, 0.2403], ["Be", 0.2133, 0.8132, 0.4388], ["O", 0.8897, 0.6912, 0.848], ["O", 0.3057, 0.1997, 0.2536], ["Be", 0.878, 0.8087, 0.3917], ["Be", 0.1409, 0.9755, 0.4889], ["N", 0.3683, 0.8582, 0.4367], ["N", 0.1305, 0.4007, 0.6335], ["Be", 0.9695, 0.1049, 0.3922], ["N", 0.8904, 0.8836, 0.7429], ["O", 0.5732, 0.5375, 0.3103], ["O", 0.9208, 0.1427, 0.7223], ["O", 0.3448, 0.2017, 0.6473], ["Be", 0.7209, 0.8708, 0.3835], ["Be", 0.4613, 0.4374, 0.5151], ["O", 0.4314, 0.0649, 0.5151], ["Be", 0.7317, 0.8268, 0.609], ["Be", 0.0307, 0.9118, 0.7091], ["Be", 0.4195, 0.9213, 0.661], ["Be", 0.8359, 0.6581, 0.658], ["Be", 0.9247, 0.5537, 0.5801], ["Be", 0.0919, 0.2605, 0.6007], ["O", 0.8742, 0.945, 0.3902], ["O", 0.2578, 0.9556, 0.5937], ["Be", 0.2199, 0.677, 0.5603], ["Be", 0.9285, 0.0765, 0.6658], ["Be", 0.8748, 0.7319, 0.7364], ["O", 0.2331, 0.1265, 0.5074], ["Be", 0.5824, 0.7228, 0.5166], ["Be", 0.0572, 0.4086, 0.5723], ["Be", 0.521, 0.1641, 0.3449], ["O", 0.2016, 0.946, 0.2735], ["Be", 0.4854, 0.321, 0.6659], ["Be", 0.7204, 0.6088, 0.4336], ["Be", 0.0612, 0.4449, 0.8662], ["Be", 0.4935, 0.6897, 0.7618], ["O", 0.3606, 0.0435, 0.7748], ["N", 0.6247, 0.9182, 0.357], ["Be", 0.1226, 0.8344, 0.5766], ["N", 0.6653, 0.1607, 0.3323], ["Be", 0.2921, 0.1181, 0.7501], ["Be", 0.3511, 0.0756, 0.6284], ["Be", 0.6918, 0.1738, 0.4819], ["O", 0.5192, 0.867, 0.6539], ["Be", 0.7612, 0.4121, 0.4389], ["O", 0.4769, 0.0684, 0.6426], ["O", 0.7399, 0.1768, 0.784], ["Be", 0.7161, 0.044, 0.3168], ["Be", 0.1129, 0.332, 0.3228], ["N", 0.0521, 0.5814, 0.8641], ["O", 0.9864, 0.7686, 0.6856], ["Be", 0.115, 0.4644, 0.6874], ["Be", 0.0504, 0.2572, 0.7558], ["Be", 0.9734, 0.0979, 0.2939], ["Be", 0.2343, 0.2563, 0.3613], ["Be", 0.1905, 0.136, 0.6614], ["Be", 0.3785, 0.1655, 0.5222], ["O", 0.0871, 0.6706, 0.4335], ["Be", 0.9176, 0.7306, 0.5071], ["N", 0.0446, 0.6214, 0.3195], ["O", 0.2901, 0.3969, 0.3264], ["Be", 0.4651, 0.7089, 0.6737], ["O", 0.6303, 0.5339, 0.8276], ["Be", 0.9201, 0.1725, 0.8395], ["Be", 0.2741, 0.2489, 0.4676], ["Be", 0.6248, 0.5943, 0.6938], ["Be", 0.3239, 0.5965, 0.8856], ["O", 0.5977, 0.0933, 0.4377], ["Be", 0.3647, 0.9023, 0.3754], ["O", 0.1638, 0.0428, 0.7127], ["O", 0.6252, 0.3207, 0.6714], ["N", 0.1053, 0.4472, 0.3711], ["O", 0.9448, 0.1998, 0.4322], ["O", 0.8383, 0.0948, 0.2792], ["N", 0.7825, 0.1468, 0.5249], ["Be", 0.5685, 0.7332, 0.8629], ["O", 0.802, 0.4423, 0.8097], ["Be", 0.1722, 0.0617, 0.2642], ["Be", 0.6653, 0.9839, 0.6544], ["Be", 0.6076, 0.4209, 0.3008], ["O", 0.7923, 0.0336, 0.8523], ["O", 0.1439, 0.4054, 0.7453], ["O", 0.0923, 0.6857, 0.5933], ["Be", 0.2894, 0.516, 0.752], ["N", 0.4246, 0.6275, 0.617], ["Be", 0.202, 0.4058, 0.5161], ["O", 0.7503, 0.2513, 0.2345], ["Be", 0.1973, 0.728, 0.8507], ["O", 0.7756, 0.4551, 0.3008], ["O", 0.5194, 0.9893, 0.836], ["Be", 0.9462, 0.0346, 0.7643], ["Be", 0.7193, 0.6131, 0.5676], ["Be", 0.006, 0.832, 0.8675], ["Be", 0.437, 0.5275, 0.3264], ["N", 0.3475, 0.8301, 0.3167], ["Be", 0.0477, 0.4807, 0.3132], ["Be", 0.1973, 0.7195, 0.3173], ["O", 0.4676, 0.092, 0.2584], ["N", 0.6284, 0.4454, 0.4393], ["O", 0.9288, 0.4239, 0.5658], ["O", 0.2704, 0.777, 0.7915], ["O", 0.2997, 0.8513, 0.6979], ["N", 0.4136, 0.6367, 0.3595], ["Be", 0.4625, 0.7923, 0.3403], ["Be", 0.4913, 0.5243, 0.833], ["O", 0.8452, 0.7074, 0.3364], ["N", 0.2381, 0.2243, 0.8762], ["O", 0.026, 0.0301, 0.2516], ["Be", 0.4206, 0.825, 0.831], ["N", 0.8646, 0.4015, 0.3986], ["N", 0.0757, 0.1764, 0.3419], ["O", 0.107, 0.5951, 0.6993], ["O", 0.2057, 0.5364, 0.5469], ["Be", 0.3632, 0.943, 0.554], ["Be", 0.7193, 0.5084, 0.7845], ["Be", 0.8222, 0.3185, 0.8138], ["O", 0.4143, 0.5193, 0.7798], ["N", 0.8733, 0.7225, 0.4455], ["N", 0.1576, 0.9235, 0.4289], ["O", 0.4862, 0.3189, 0.5319], ["Be", 0.5115, 0.6812, 0.4105], ["Be", 0.0265, 0.7663, 0.43], ["Be", 0.273, 0.0655, 0.3995], ["O", 0.0622, 0.1287, 0.6368], ["N", 0.0422, 0.1579, 0.8069], ["Be", 0.2459, 0.7069, 0.7253], ["Be", 0.6219, 0.151, 0.2682], ["Be", 0.2375, 0.3492, 0.9013], ["Be", 0.2683, 0.5195, 0.6057], ["Be", 0.7616, 0.3365, 0.3475], ["N", 0.7523, 0.5795, 0.7247], ["Be", 0.9668, 0.3359, 0.4043], ["O", 0.4952, 0.7165, 0.4697], ["Be", 0.3068, 0.9003, 0.7555], ["Be", 0.2648, 0.5123, 0.3649], ["Be", 0.416, 0.4003, 0.7457], ["Be", 0.4026, 0.7803, 0.4831], ["O", 0.7155, 0.7748, 0.8753], ["Be", 0.752, 0.8409, 0.7086], ["N", 0.6533, 0.8486, 0.5595], ["Be", 0.8732, 0.2391, 0.2583], ["N", 0.336, 0.2623, 0.7778], ["Be", 0.7879, 0.1568, 0.7282], ["O", 0.4913, 0.4468, 0.6919], ["O", 0.7098, 0.1277, 0.6757], ["O", 0.72, 0.3216, 0.4972], ["N", 0.71, 0.6748, 0.6276], ["Be", 0.2081, 0.2443, 0.8113], ["Be", 0.6267, 0.0509, 0.3836], ["O", 0.8385, 0.607, 0.5465], ["O", 0.6027, 0.722, 0.7151], ["Be", 0.5479, 0.6128, 0.6009], ["O", 0.3577, 0.6568, 0.7246], ["Be", 0.7165, 0.9968, 0.5378], ["Be", 0.3676, 0.237, 0.8414], ["O", 0.7815, 0.9435, 0.6567], ["O", 0.3222, 0.3976, 0.4922], ["O", 0.9782, 0.9517, 0.8764], ["H", 0.1239, 0.8597, 0.2828], ["H", 0.0747, 0.4077, 0.2348], ["H", 0.963, 0.9555, 0.2297], ["H", 0.3038, 0.2808, 0.2643], ["H", 0.2192, 0.9285, 0.8877], ["H", 0.5105, 0.2067, 0.8966], ["H", 0.5842, 0.304, 0.8454], ["H", 0.0547, 0.6089, 0.9039]]}, "definitions": "The barrier for holes is the channel's valence edge less the insulator's, and that for electrons is the insulator's conduction edge less the channel's. By our own rule, the glass's valence edge passes over one filled level for every 20 anions, which in oxides usually puts it 0.2 to 0.7 eV under the highest, and with nitrogen can put it further. Its conduction edge passes over up to as many empty levels that are spread over fewer than ten atoms.", "run_times": ["r²SCAN and HSE06 on the channel in our DFT code, 2 runs (3 to 12 atoms): 24 to 45 s each on 16 vCPUs (AMD EPYC, Intel Xeon).", "melt, quench and vibrations of the glass with PET-MAD, 6 runs (161 atoms): 1,662 to 3,516 s each on 4 vCPUs (AMD EPYC, Intel Xeon).", "r²SCAN relaxation of the glass in our DFT code, 6 runs (161 atoms): 75 to 212 s each on 16 vCPUs (AMD EPYC).", "levels of the glass in our DFT code, once with HSE06 and twice with dielectric-dependent PBE0, 6 runs (161 atoms): 147 to 275 s each on 16 vCPUs (AMD EPYC).", "melt and quench of the film with PET-MAD, 16 runs (204 atoms): 2,471 to 4,709 s each on 4 vCPUs (AMD EPYC, Intel Xeon).", "relaxation of the sheet on the film with PET-MAD and D3, 16 runs (240 atoms): 630 to 1,949 s each on 4 vCPUs (AMD EPYC, Intel Xeon).", "r²SCAN+rVV10 relaxation of the stack in our DFT code, 16 runs (240 atoms): 73 to 220 s each on 16 vCPUs (AMD EPYC, Intel Xeon)."]}